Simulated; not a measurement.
{"formula": "SrAu2Sb2", "space_group": "P2_1/m", "property": "optical response and colour of a metal", "method": {"name": "r²SCAN+rVV10", "program": "dft", "known_error": "In our tests on 21 metals, its reflectance near 633 nm missed the measured one by 4 percentage points in the median, but by 19 to 28 in copper, TiN and AuAl₂, and in an earlier test by 38 in VN."}, "notes": ["The spectrum is that of independent particles, without local fields or spin–orbit coupling. The free electrons' damping isn't calculated, but taken as 0.1 eV. The transitions between bands are smeared by 0.1 eV, and their lifetimes, which would smooth peaks and dips, are left out.", "A reflectance is a flat surface's at normal incidence, and the colour is that of its mirror reflection in daylight. They and ε are means over polarisations. The film is free-standing and has that mean ε, and the sunlight is AM1.5G. The sphere is far smaller than the wavelength, and a value for a range is a mean over photon energy. The dip is the lowest clear local minimum from 390 to 750 nm, and its place is only rough.", "r²SCAN+rVV10 puts the filled d bands of Au too high, so any transitions from them begin too low, in a true metal by some tenths of an eV.", "The lowest plasmon is taken as the first energy at which ε₁ rises through zero with an ε₂ under 2, or under 5 if that zero is sharp. The strongest peak of energy loss can lie far higher. Over 8 eV ε₁ often grazes zero, so the plasmon can be many eV wide, and another zero could have counted. Its energy hasn't been tested against measurement."], "values": {"unscreened_plasma_energy_of_free_electrons_eV": 3.91, "least_unscreened_plasma_energy_over_polarisations_eV": 2.3, "polarisation_of_plasmon_and_onset": "in the direction in which the crystal conducts best", "lowest_plasmon_eV": 11.79, "interband_onset_eV": null, "reflectance_percent": {"450 nm": 47, "550 nm": 47, "633 nm": 46, "650 nm": 46}, "permittivity_at_633_nm": {"ε1": 5.9, "ε2": 16}, "dip_in_reflectance": {"wavelength_nm": 630, "reflectance_percent": 46}, "interband_ε2": {"0.5 eV": 42, "0.75 eV": 28, "1 eV": 17, "1.25 eV": 11, "1.5 eV": 14, "2 eV": 16, "3 eV": 15, "5 eV": 6.5}, "colour_CIELAB": {"L*": 74, "a*": 0, "b*": 0, "C*": 0}, "sunlight_absorbed_by_an_opaque_piece_percent": 48, "daylight_through_a_10_nm_film_percent": 27, "width_of_hyperbolic_range_eV": 0.0, "absorption_of_a_small_sphere_in_water_um2_per_um3": {"400 to 700 nm": 14, "700 to 1350 nm": 6.9}, "mean_interband_ε2_from_800_to_2500_nm": 20}, "structure": {"cell": {"a": 4.868, "b": 4.617, "c": 11.288, "beta": 91.14}, "sites": [["Sr", "2e", 0.2184, 0.25, 0.2408], ["Au", "2e", 0.2389, 0.25, 0.6419], ["Au", "2e", 0.8226, 0.25, 0.003], ["Sb", "2e", 0.3219, 0.25, 0.8749], ["Sb", "2e", 0.7444, 0.25, 0.5037]], "relaxed_in": "r²SCAN+rVV10", "starting_structure": "a calculated one, made by putting other elements into a structure from the Materials Project or the Crystallography Open Database and relaxing it with the learned potential PET-OMat"}, "ground_state": {"method": "r²SCAN+rVV10", "program": "dft", "energy_above_hull_meV_per_atom": 43, "magnetic_order": "none"}, "notes_on_the_results": {"notes": ["The free electrons' plasma energy is 3.91 eV (4.6 along a, 4.4 along b and 2.3 along c). The plasmon is given for light polarised in the direction in which the crystal conducts best. That polarisation's ε₁ first rises through zero at 1.40 eV, but with an ε₂ of 14 that is too damped to count as a plasmon. The lowest zero that is sharp, or has little loss, is the plasmon at 11.79 eV.", "Up to 8 eV, the mean ε₂ of the transitions between bands has a local peak of 17 at 2.1 eV. For light polarised in the direction in which the crystal conducts best, the ε₂ of the transitions between bands is already over 1 at 0.3 eV, the lowest energy that is looked at, so no onset is given. A clear window, in which it stays under 1 just above the plasmon, is looked for only where the plasmon lies under 5 eV.", "At 633 nm, depending on the polarisation, the reflectance runs from 39 to 49%, a contrast of 10 points.", "The absorption of a small sphere of it in water has no strong, clear peak between 0.5 and 5 eV, but rises to 82 μm² per μm³ by 5 eV. The sphere's plasmon needs ε₁ near −3.5 and a small ε₂.", "From 0.75 eV to 1.69 eV, ε₁ is negative for one polarisation and positive for another, and that is the widest of several such stretches. But to count as hyperbolic it has to be larger in size than ε₂ in both, and no such range is 0.05 eV wide. Within that stretch it comes nearest at 1.04 eV, where ε is −18 + 18i along b and 8.3 + 8.1i nearly perpendicular to the ab plane."]}, "run_times": {"this_property": ["r²SCAN+rVV10 single point with independent-particle optics (10 atoms, 240 k-points, 120-point k-mesh for the optics, 161 bands, k·p interpolation between the k-points): 48 s on 16 vCPUs (AMD EPYC)."]}}